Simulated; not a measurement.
{"formula": "CaZnSi", "space_group": "P6_3/mmc", "property": "relaxed structure and formation energy", "method": {"name": "r²SCAN", "program": "dft", "known_error": "On alloys and other crystals with few anions or none in our tests, it missed measured formation enthalpies by 0.05 eV per atom and volumes by 1.5% on average. Its competing phases and elements may have used any of our builds. Put on one zero, their energies agreed within 0.13 meV per atom in nine of ten, but about one magnetic run in fifty ended in another state."}, "notes": ["A learned potential took the relaxation's first steps, and DFT finished it. No distortion of lower symmetry was looked for, except any that an order of spins or orbitals brings, so the crystal may be unstable against one.", "The hull is built from a list of measured and predicted phases of these elements, in the same method. Most of those were relaxed by a learned potential and then loosely by DFT, which in a few left the potential's cell as it was.", "The states at the Fermi level are averaged over about 0.1 eV.", "A label such as Ca1 counts that element's sites, in the structure's order.", "A crystal with this formula and space group has been made, but this one began from another, predicted structure, and needn't have the same arrangement of atoms.", "The formation energy is relative to fcc Ca, hcp Zn and diamond Si."], "values": {"formation_energy_eV_per_atom": -0.507, "energy_above_hull_meV_per_atom": 23, "cohesive_energy_eV_per_atom": 3.25, "band_gap_eV": 0.0, "states_at_fermi_level_per_eV_per_atom": 0.26, "unenhanced_sommerfeld_coefficient_mJ_per_K2_per_mol_of_atoms": 0.62, "density_g_per_cm3": 3.47, "volume_Å3_per_atom": 21.27, "magnetic_order": "none", "dimensions_of_bonding": 3, "is_polar": false, "nearest_neighbours_Å": {"Zn–Si": 2.4, "Ca–Si": 3.19, "Ca–Zn": 3.21}, "neighbours": {"Ca1": "6 Si at 3.19 Å and 6 Zn at 3.21 Å", "Ca2": "6 Zn at 3.21 Å and 6 Si at 3.23 Å", "Zn": "3 Si at 2.40 Å and 6 Ca at 3.21 Å", "Si": "3 Zn at 2.40 Å and 6 Ca (3 at 3.19 and 3 at 3.23 Å)"}, "lowest_mixture_of_other_formulas": [{"formula": "Ca3Zn4Si2", "space_group": "C2/m", "share_of_atoms": 0.5, "formation_energy_eV_per_atom": -0.433, "structure_is_from": "Alexandria"}, {"formula": "Ca3Zn2Si4", "space_group": "P-62m", "share_of_atoms": 0.5, "formation_energy_eV_per_atom": -0.519, "structure_is_from": "our own calculations"}], "energy_above_that_mixture_meV_per_atom": -30}, "structure": {"cell": {"a": 4.156, "c": 17.065}, "sites": [["Ca", "2a", 0, 0, 0], ["Ca", "2b", 0, 0, 0.25], ["Zn", "4f", "1/3", "2/3", 0.1251], ["Si", "4f", "1/3", "2/3", 0.6232]], "relaxed_in": "r²SCAN", "before_relaxation": {"source": "a calculated one from the Alexandria database", "space_group": "P6_3/mmc", "cell": {"a": 4.19, "c": 17.046}, "sites": [["Ca", "2a", 0, 0, 0], ["Ca", "2b", 0, 0, 0.25], ["Zn", "4f", "1/3", "2/3", 0.1254], ["Si", "4f", "1/3", "2/3", 0.6227]]}}, "notes_on_the_results": {"notes": ["The crystal lies 23 meV per atom above another structure of this formula, one from the Materials Project in space group P6_3/mmc too but with its atoms arranged differently. That structure has a formation energy of −0.530 eV per atom and 21.1 Å³ per atom, and is listed with 6 atoms in its primitive cell. On its own mesh of k-points, that structure's gap is zero in r²SCAN.", "No lower state came from starting with parallel spins.", "Its electrons could fill whole bands, but these overlap the next by at least 1.13 eV."]}, "run_times": {"relaxation_and_ground_state": ["The learned potential PET-MAD, first guess at the structure, which DFT may not use (12 atoms): 13 s on 4 vCPUs (Intel Xeon).", "r²SCAN single point, 5 runs (12 atoms): from 11 s (162 k-points, light settings) to 21 s (432 k-points) on 4 vCPUs (Intel Xeon), summing to 92 s.", "r²SCAN relaxation, 2 runs (12 atoms): 5 s (243 k-points, 5 steps) and 10 s (432 k-points, 4 steps) on 16 vCPUs (Intel Xeon).", "r²SCAN single point with band energies (12 atoms, 300 k-points, bands at 96 k-points): 7 s on 16 vCPUs (AMD EPYC).", "Together these used 13 vCPU-minutes."]}}